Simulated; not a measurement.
{"formula": "Ag2CdSnSe2S2", "space_group": "C2", "property": "electric field gradients and quadrupole couplings", "method": {"name": "r²SCAN+rVV10", "program": "dft", "known_error": "In our tests on 74 crystals, 83 quadrupole couplings of various elements lay typically 10% from the measured ones, and within 25% four times in five, though small ones can be far off."}, "notes": ["The gradients are for atoms at rest. Vzz is the tensor's principal value of largest size. A coupling is the size of eQVzz/h, for the isotope's tabulated quadrupole moment Q (Stone, IAEA, INDC(NDS)-0833, 2021).", "Spin–orbit coupling is left out, which can move the gradients at and beside Sn. In our tests it moved some heavy elements' by next to nothing, and Bi's in Bi₂Se₃ by over half.", "The remaining notes are on the crystal's structure and ground state.", "r²SCAN+rVV10 puts Cu's and Ag's filled d levels too high, so such a compound's gap is typically 0.6 to 1.1 eV too narrow, and can close."], "caution": "Some of these results are doubtful; see the notes after them.", "structure": {"cell": {"a": 13.42, "b": 5.813, "c": 5.84, "beta": 115.35}, "sites": [["Ag", "4c", 0.2498, 0, 0.2867], ["Cd", "2a", 0, 0.5089, 0], ["Sn", "2b", 0, 0.0143, 0.5], ["Se", "4c", 0.1295, 0.7674, 0.867], ["S", "4c", 0.1168, 0.2491, 0.372]], "relaxed_in": "r²SCAN+rVV10", "starting_structure": "a calculated one from the Open Quantum Materials Database"}, "values": {"sites": {"Ag": {"Vzz_1e21_V_per_m2": -5.24, "asymmetry": 0.3}, "Cd": {"Vzz_1e21_V_per_m2": 3.63, "asymmetry": 0.04}, "Sn": {"Vzz_1e21_V_per_m2": 0.59, "asymmetry": 0.83}, "Se": {"Vzz_1e21_V_per_m2": 26.5, "asymmetry": 0.45}, "S": {"Vzz_1e21_V_per_m2": 11.0, "asymmetry": 0.53, "Vzz_axis": "towards a neighbouring Sn", "isotope": "33S", "quadrupole_coupling_size_MHz": 18.4, "highest_NQR_line_MHz": 9.64}}}, "ground_state": {"method": "r²SCAN+rVV10", "program": "dft", "energy_above_hull_meV_per_atom": 20, "magnetic_order": "none"}, "notes_on_the_results": {"notes": ["By Löwdin's projections, S's p orbital along the axis of Vzz holds 1.41 electrons, and the two across it 1.75 each on average. These counts move charge from anions to cations, so they compare only between sites with like neighbours, and to about 0.03 electron. In our tests such counts followed large changes of a gradient, but not always those of about 10%.", "Where the asymmetry is near 1, Vzz's sign and axis say little."]}, "run_times": {"this_property": ["r²SCAN+rVV10 single point with electric field gradients (8 atoms, 200 k-points): 30 s on 4 vCPUs (AMD EPYC).", "r²SCAN+rVV10 single point (8 atoms, 200 k-points): 28 s on 4 vCPUs (AMD EPYC).", "Together these used 3.9 vCPU-minutes."]}}